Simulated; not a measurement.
{"formula": "BaAu2F12", "space_group": "P-4m2", "property": "Seebeck coefficient against doping and temperature", "of": {"carriers": "holes"}, "method": {"name": "Boltzmann equation at a constant relaxation time, on HSE06's bands with spin–orbit coupling, as our own script fitted them to its levels and r²SCAN's", "program": "The DFT code and BoltzTraP2 26.3.1", "known_error": "In our only tests with gaps over 1 eV in r²SCAN, on three oxides and TiCoSb, whose gaps reach 2.2 eV, it fell short of all 14 measured coefficients, typically by a third."}, "notes": ["BoltzTraP2 interpolated the bands from 63 k-points that symmetry leaves distinct, and misses further points near the edges by about 1 meV.", "Each mass is that of one parabolic band with as many holes and the same conductivity or Seebeck coefficient.", "The values without an axis are for grains of all orientations side by side.", "While one sign of carrier conducts, the coefficient depends on how the relaxation time changes with energy, and not on its length. The second set of values has scattering in proportion to the density of states, which in doped crystals missed measurements by more, nearly always falling short, and sometimes had the wrong sign.", "Doping only moves the Fermi level in the static crystal's bands, which is crude at 10²¹ per cm³. Phonon drag and polarons are left out, and whether the crystal can be so doped or so heated isn't calculated.", "The remaining notes are on the crystal's structure and ground state.", "In our tests on compounds of Rh, Ir, Pd, Pt or Au with oxygen or a halogen, the gap in r²SCAN+rVV10 was typically 30 to 50% narrower than HSE06's, which may itself be too wide."], "caution": "Some of these results are doubtful; see the notes after them.", "structure": {"cell": {"a": 6.223, "c": 6.505}, "sites": [["Ba", "1a", 0, 0, 0], ["Au", "2g", 0, 0.5, 0.2818], ["F", "2g", 0, 0.5, 0.5722], ["F", "2g", 0, 0.5, 0.9858], ["F", "8l", 0.2075, 0.2735, 0.2735]], "relaxed_in": "r²SCAN+rVV10", "starting_structure": "a guess, made by putting other elements into another crystal's structure, and relaxing or resizing it with learned potentials"}, "values": {"net_doping_per_cm3": [1e+18, 1e+19, 1e+20, 1e+21], "seebeck_coefficient_microvolt_per_K": {"300 K": [697, 499, 305, 141], "600 K": [786, 588, 390, 197], "900 K": [815, 616, 418, 219]}, "seebeck_coefficient_with_scattering_by_density_of_states_microvolt_per_K": {"300 K": [615, 417, 224, 71], "600 K": [727, 529, 333, 154], "900 K": [783, 585, 388, 197]}, "seebeck_coefficient_by_axis_microvolt_per_K": {"a": {"300 K": [699, 502, 308, 145], "600 K": [790, 592, 394, 201], "900 K": [819, 620, 422, 223]}, "c": {"300 K": [686, 488, 294, 128], "600 K": [768, 569, 372, 178], "900 K": [796, 597, 399, 199]}}, "conductivity_over_relaxation_time_1e18_per_ohm_m_s": {"300 K": [0.0056, 0.056, 0.55, 4.8], "600 K": [0.0042, 0.042, 0.42, 3.8], "900 K": [0.0033, 0.033, 0.33, 3.1]}, "conductivity_over_relaxation_time_by_axis_1e18_per_ohm_m_s": {"a": {"300 K": [0.0067, 0.067, 0.66, 5.8], "600 K": [0.0051, 0.051, 0.51, 4.7], "900 K": [0.0041, 0.041, 0.41, 3.9]}, "c": {"300 K": [0.0035, 0.035, 0.34, 2.8], "600 K": [0.0023, 0.023, 0.23, 2.0], "900 K": [0.0017, 0.017, 0.17, 1.5]}}, "fermi_level_below_the_valence_band_top_eV": {"300 K": [-0.14, -0.08, -0.02, 0.06], "600 K": [-0.35, -0.23, -0.11, 0.02], "900 K": [-0.58, -0.4, -0.23, -0.04]}, "conductivity_mass_in_electron_masses": {"300 K": [5.0, 5.0, 5.1, 5.9], "600 K": [6.7, 6.7, 6.8, 7.3], "900 K": [8.5, 8.5, 8.5, 9.1]}, "seebeck_mass_in_electron_masses": {"300 K": [4.8, 4.8, 4.9, 5.6], "600 K": [4.8, 4.8, 4.8, 4.7], "900 K": [4.0, 4.0, 4.0, 3.8]}, "highest_power_factor_over_relaxation_time_1e10_W_per_m_K2_s": {"300 K": 9.5, "600 K": 15, "900 K": 15}, "doping_at_that_power_factor_per_cm3": {"300 K": 1e+21, "600 K": 1e+21, "900 K": 1e+21}, "seebeck_coefficient_at_that_power_factor_microvolt_per_K": {"300 K": 141, "600 K": 197, "900 K": 219}, "gap_of_these_bands_eV": 3.91}, "ground_state": {"method": "r²SCAN+rVV10", "program": "dft", "energy_above_hull_meV_per_atom": 20, "magnetic_order": "none"}, "notes_on_the_results": {"notes": ["The bands are r²SCAN's, corrected by a fit to HSE06's own levels at 36 k-points. Near the edges the fit misses a point that is left out of it by about 1 meV, on average.", "The bands have a gap of 3.91 eV, against a gap of 2.30 eV in r²SCAN with spin–orbit coupling.", "Within 0.3 eV of their top, the valence bands have maxima at Γ (one valley) and at M (one valley, 0.11 eV lower). Valleys with a barrier of under 15 meV between them count as one.", "The highest power factor is sought among the dopings of 10¹⁷ to 10²¹ per cm³ that give the coefficient the carriers' own sign, and leave the Fermi level within 0.5 eV of the gap. At 300, 600 and 900 K it is still rising at one of those limits.", "The remaining notes are on the crystal's structure and ground state.", "The crystal lies 20 meV per atom above another structure of this formula, one built by analogy with a form of BaSb₂F₁₂, in space group P1."]}, "run_times": {"this_property": ["r²SCAN single point, 2 runs (15 atoms): 15 s (36 k-points) and 25 s (150 k-points) on 4 vCPUs (AMD EPYC).", "r²SCAN single point with band energies, 3 runs (15 atoms, 36 k-points): from 14 s (bands at 7 k-points) to 33 s (bands at 46 k-points) on 4 vCPUs (AMD EPYC), summing to 64 s.", "r²SCAN+SOC single point with band energies, 4 runs (15 atoms, 36 k-points): from 9 s (bands at 10 k-points) to 32 s (bands at 57 k-points) on 16 vCPUs (AMD EPYC), summing to 69 s.", "Gaussian-process model of a hybrid's correction to the bands, 3 runs: 1 s each on 4 vCPUs (Intel Xeon), summing to 3 s.", "HSE06+SOC single point with band energies, 3 runs (15 atoms, 3×3×3 k-mesh, light settings): from 1.7 min (bands at 9 k-points) to 2.7 min (bands at 12 k-points) on 16 vCPUs (AMD EPYC), summing to 6.5 min.", "BoltzTraP2, band interpolation and Boltzmann transport (15 atoms, 20 bands, 63 irreducible k-points): 5 s on 4 vCPUs (AMD EPYC).", "BoltzTraP2, band interpolation and search for valleys (15 atoms, 20 bands, 63 irreducible k-points): 2 s on 4 vCPUs (AMD EPYC).", "Together these used 2.2 vCPU-hours."]}}